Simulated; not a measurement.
{"formula": "CdZnSeS", "space_group": "R3m", "property": "electric field gradients and quadrupole couplings", "method": {"name": "r²SCAN", "program": "dft", "known_error": "In our tests on 74 crystals, 83 quadrupole couplings of various elements lay typically 10% from the measured ones, and within 25% four times in five, though small ones can be far off."}, "notes": ["The gradients are for atoms at rest. Vzz is the tensor's principal value of largest size. A coupling is the size of eQVzz/h, for the isotope's tabulated quadrupole moment Q (Stone, IAEA, INDC(NDS)-0833, 2021).", "The remaining notes are on the crystal's structure and ground state.", "The gap in r²SCAN is typically 20 to 30% too narrow, by our tests."], "structure": {"cell": {"a": 4.045, "c": 20.293}, "sites": [["Cd", "3a", 0, 0, 0], ["Zn", "3a", 0, 0, 0.4908], ["Se", "3a", 0, 0, 0.6111], ["S", "3a", 0, 0, 0.1246]], "relaxed_in": "r²SCAN", "starting_structure": "a calculated one from the Alexandria database"}, "values": {"sites": {"Cd": {"Vzz_1e21_V_per_m2": -2.32, "asymmetry": 0.0}, "Zn": {"Vzz_1e21_V_per_m2": -0.24, "asymmetry": 0.0, "Vzz_axis": "along c (towards a neighbouring Se)", "isotope": "67Zn", "quadrupole_coupling_size_MHz": 0.708, "highest_NQR_line_MHz": 0.212}, "Se": {"Vzz_1e21_V_per_m2": 8.75, "asymmetry": 0.0}, "S": {"Vzz_1e21_V_per_m2": -1.84, "asymmetry": 0.0, "isotope": "33S", "quadrupole_coupling_size_MHz": 3.09, "highest_NQR_line_MHz": 1.55}}}, "ground_state": {"method": "r²SCAN", "program": "dft", "energy_above_hull_meV_per_atom": 86, "magnetic_order": "none"}, "run_times": {"this_property": ["r²SCAN single point with electric field gradients (4 atoms, 500 k-points): 5 s on 4 vCPUs (AMD EPYC)."]}}